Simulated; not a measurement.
{"formula": "KCu2(SeO4)2(OH)2", "space_group": "C2/m", "property": "magnetic ground state among collinear orders", "method": {"name": "r²SCAN", "program": "dft", "known_error": "On insulators without a U in our tests, it told rightly whether a magnet has a net moment or is an antiferromagnet in 124 of 135, missed measured ordered moments by 0.4 μB on average, and gave an order to 9 of 22 that really have none. Its competing phases and elements may have used any of our builds. Put on one zero, their energies agreed within 0.13 meV per atom in nine of ten, but about one magnetic run in fifty ended in another state."}, "notes": ["The moments are spins alone, and a site's is that within a sphere whose radius is about 0.4 of its atom's shortest bond."], "caution": "Some of these results are doubtful; see the notes after them.", "structure": {"cell": {"a": 11.873, "b": 7.095, "c": 6.764, "beta": 115.18}, "sites": [["K", "2a", 0, 0, 0], ["Cu", "4f", 0.25, 0.25, 0.5], ["H", "4i", 0.2809, 0, 0.3009], ["Se", "4i", 0.2886, 0, 0.8832], ["O", "4i", 0.1384, 0, 0.7719], ["O", "4i", 0.2425, 0, 0.4061], ["O", "4i", 0.3601, 0, 0.147], ["O", "8j", 0.1603, 0.3087, 0.2047]], "relaxed_in": "r²SCAN", "starting_structure": "a calculated one from the Alexandria database"}, "values": {"magnetic_order": "antiferromagnetic", "kind_of_order_is_decided_in_this_method": false, "net_moment_μB_per_formula_unit": 0.0, "site_moments_μB": {"Cu": [0.3, -0.3]}, "list_of_orders": [{"order": "spins opposed in none of the Cu–Cu pairs at 3.55 Å, none at 5.95 Å and all at 6.76 Å", "energy_meV_per_magnetic_atom": -1.6}, {"order": "spins opposed in none of the Cu–Cu pairs at 3.55 Å, all at 5.95 Å and all at 6.76 Å", "energy_meV_per_magnetic_atom": -1.5}, {"order": "the ground state's order (spins opposed in half of the Cu–Cu pairs at 3.55 Å, half at 5.95 Å and all at 6.76 Å)", "energy_meV_per_magnetic_atom": -0.1}, {"order": "spins opposed in none of the Cu–Cu pairs at 3.55 Å, all at 5.95 Å and none at 6.76 Å", "energy_meV_per_magnetic_atom": 0.0}, {"order": "parallel spins", "energy_meV_per_magnetic_atom": 0}]}, "ground_state": {"method": "r²SCAN", "program": "dft", "energy_above_hull_meV_per_atom": 61}, "notes_on_the_results": {"notes": ["By their coarse meshes of k-points, the list's energies can be several meV off.", "The magnetic order is undecided, since the lowest states are too close to rank with confidence. One of them has a net moment of 1.0 μB per formula unit, and the values are for another. Spins are opposed in half of the Cu–Cu pairs at 3.55 Å. The spins form (1 1 −1) layers 2.4 Å apart, two up and two down. The pairs that O bridges at over 140° are Cu–O–Cu at 3.55 Å (142°), half opposed.", "This is the lowest state found from 11 collinear starts. The list's distances and energies, per Cu, are from rougher runs with fewer k-points, on the structure relaxed from parallel spins. With the two compared states relaxed and with the full k-points, this state lies 0.5 meV per Cu below parallel spins. The order that is lowest in the list ends 0.8 meV per Cu above this one. The gap depends on the order: in r²SCAN and on the same k-points, another state, with a net moment of 1.0 μB per formula unit, has no gap. The list leaves out the state without moments, which lies at +44. In the list, the states at 0.0 and 0 are metals.", "In its magnetic order, a distortion shifts atoms by up to 0.01 Å, which is averaged out in the structure that is given.", "Without a U, the gap in r²SCAN of a compound with moments on an open d shell can be several times too narrow."]}}